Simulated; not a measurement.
{"formula": "La4BiAs2P", "space_group": "P2/m", "property": "electric field gradients and quadrupole couplings", "method": {"name": "r²SCAN+rVV10", "program": "dft", "known_error": "In our tests on 74 crystals, 83 quadrupole couplings of various elements lay typically 10% from the measured ones, and within 25% four times in five, though small ones can be far off."}, "notes": ["The gradients are for atoms at rest. Vzz is the tensor's principal value of largest size. A coupling is the size of eQVzz/h, for the isotope's tabulated quadrupole moment Q (Stone, IAEA, INDC(NDS)-0833, 2021, and for Bi arXiv:2503.19488). A site's number counts its element's sites in the structure's order. The gradients are calculated with harder PAW data than usual, which can change the gradients at elements other than Bi by about a tenth.", "Spin–orbit coupling is left out, which can move the gradients at and beside Bi. In our tests it moved some heavy elements' by next to nothing, and Bi's in Bi₂Se₃ by over half."], "caution": "Some of these results are doubtful; see the notes after them.", "values": {"sites": {"La1": {"Vzz_1e21_V_per_m2": -0.6, "asymmetry": 0.03, "isotope": "139La", "quadrupole_coupling_size_MHz": 2.96, "highest_NQR_line_MHz": 0.635}, "La2": {"Vzz_1e21_V_per_m2": 0.78, "asymmetry": 0.65, "isotope": "139La", "quadrupole_coupling_size_MHz": 3.86, "highest_NQR_line_MHz": 0.792}, "Bi": {"Vzz_1e21_V_per_m2": 2.49, "asymmetry": 0.72, "Vzz_axis": "along b", "isotope": "209Bi", "quadrupole_coupling_size_MHz": 25.4, "highest_NQR_line_MHz": 4.05}, "As1": {"Vzz_1e21_V_per_m2": 0.65, "asymmetry": 0.43, "isotope": "75As", "quadrupole_coupling_size_MHz": 4.91, "highest_NQR_line_MHz": 2.53}, "As2": {"Vzz_1e21_V_per_m2": 0.52, "asymmetry": 0.79, "isotope": "75As", "quadrupole_coupling_size_MHz": 3.93, "highest_NQR_line_MHz": 2.16}, "P": {"Vzz_1e21_V_per_m2": 0.23, "asymmetry": 0.64}}}, "structure": {"cell": {"a": 7.662, "b": 4.418, "c": 7.68, "beta": 109.41}, "sites": [["La", "2m", 0.2524, 0, 0.7407], ["La", "2n", 0.2602, 0.5, 0.2641], ["Bi", "1a", 0, 0, 0], ["As", "1e", 0.5, 0.5, 0], ["As", "1g", 0.5, 0, 0.5], ["P", "1f", 0, 0.5, 0.5]], "relaxed_in": "r²SCAN+rVV10", "starting_structure": "a calculated one from the Alexandria database"}, "ground_state": {"method": "r²SCAN+rVV10", "program": "dft", "energy_above_hull_meV_per_atom": 47, "magnetic_order": "none"}, "notes_on_the_results": {"notes": ["At Bi, a coarser mesh of k-points changes the gradient by 5%.", "By Löwdin's projections, Bi's p orbital along the axis of Vzz holds 1.26 electrons, and the two across it 1.27 each on average. These counts move charge from anions to cations, so they compare only between sites with like neighbours, and to about 0.03 electron. In our tests an imbalance of under 0.2 electron followed the gradient poorly.", "At La1, La2, As1, As2 and P, a coarser mesh of k-points may change the gradient by up to a quarter, or by 0.04 × 10²¹ V/m² where it is small.", "The remaining notes are on the crystal's structure and ground state.", "The ground state's bands, in r²SCAN+rVV10, touch or overlap only slightly, and that functional can close a real gap.", "Spin–orbit coupling takes the ground state's density of states at the Fermi level from 0.04 to 0.07 per eV per atom."]}, "run_times": {"this_property": ["r²SCAN+rVV10 single point with electric field gradients, 2 runs (8 atoms, 800 eV cutoff): 56 s (784 k-points) and 93 s (1,764 k-points) on 16 vCPUs (AMD EPYC).", "r²SCAN+rVV10 single point (8 atoms, 384 k-points): 23 s on 16 vCPUs (AMD EPYC).", "Together these used 46 vCPU-minutes."]}}